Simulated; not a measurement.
{"material": "amorphous SiO₂/largely crystalline HfO₂ with an oxide layer of 50% Dy and 50% Ra", "family": "dipole layers between amorphous silica and largely crystalline hafnia", "design": {"dopant": "Dy", "codopant": "Ra", "share": 50}, "added_cations_1e14_per_cm2": {"Dy": 3.63, "Ra": 3.63}, "method": "Learned potentials made this structure. NEP89 quenched the two films, and PET-MAD relaxed them, and then, with every mass set to 25 u, melted the middle of the stack at 5000 K, held it at 3200 K for 4.5 ps, cooled it to 1400 K in 9 ps and then to 100 K, and relaxed it. r²SCAN in our DFT code at 500 eV (PAW, Γ point, dipole correction) then relaxed it for up to 12 steps, towards 0.12 eV/Å. Atoms tagged 0 stayed where the potentials put them, and those tagged 2 moved as one body. The undoped stacks' and crystalline oxides' values were calculated beforehand in our DFT code, with the same PAW files. A threshold shift is the vacuum step of a blank, which is the same stack with a layer of HfO₂, less this stack's. The learned potential is poor for open 4f shells, so it melted Y in place of Dy, and only the DFT relaxation tells the two apart. There Dy is trivalent, with its 4f electrons held in the core, so their levels are left out of the gap.", "check_against_measurements": "This method missed its check: for six elements, differences between mean shifts were 0.32 V off, where 0.25 was allowed and predicting no change gives 0.44. That supports a large change's direction, and not its size. The other quantities are unchecked. Measured with Dy alone, in other stacks: about −0.25 V from a 1 nm cap, of which an unknown share reached the interface (Van Elshocht et al., Journal of Vacuum Science and Technology B 27, 209, 2009). No measured shift was compared for Ra.", "limits": "There is no silicon channel, gate metal or fixed charge, and the layer was put at the interface by hand. The potentials have no explicit long-range electrostatics. PET-MAD's energies favour large dipoles more than r²SCAN's do, so it probably exaggerates differences between layers. The slab's free faces can set its gap. The melt's height is fixed by an assumed volume for each oxide, which the added thickness mostly repeats.", "note": "This is one small glass. Its step scatters from glass to glass by 0.6 to 1.2 V, depending on the layer, so only the mean of many is a prediction. A state's shares are as our DFT code divides it among the atoms, and another division would give other shares.", "caution": "Some of these results are doubtful; see the notes after them.", "zero_of_the_shifts": "The blank only adds HfO₂ to HfO₂, which should shift nothing, yet its vacuum step lies 0.26 ± 0.05 V from that of the stack with no layer, for an unknown cause. So the zero of these shifts is unsure by about that much, and those from the blank were mostly more negative than the measured ones.", "threshold_shift_of_all_cells_V": {"mean": -0.805, "standard_error": 0.084, "cells": 126, "mean_from_the_stack_with_no_layer": -0.534}, "r2SCAN": {"vacuum_step_hafnia_less_silica_eV": -1.841, "slab_gap_eV": 3.975, "highest_filled_state_shares": {"Si": 0.01, "O": 0.92, "Hf": 0.01, "Dy": 0.03, "Ra": 0.03}, "lowest_empty_state_shares": {"Si": 0.0, "O": 0.4, "Hf": 0.6, "Dy": 0.0, "Ra": 0.0}, "threshold_shift_V": 0.057, "largest_force_left_eV_per_angstrom": 0.234, "dopants": {"Dy": {"effective_coordination_number": 4.93, "oxygen_bond_angstrom": 2.23, "share_of_its_oxygens_on_Si": 0.72, "share_of_its_oxygens_on_Hf": 0.22}, "Ra": {"effective_coordination_number": 6.08, "oxygen_bond_angstrom": 2.827, "share_of_its_oxygens_on_Si": 0.37, "share_of_its_oxygens_on_Hf": 0.58}}, "Si_O_Si_bridges": 43, "oxygens_on_one_Si": 10, "O_O_bonds": 0}, "structure_from_the_learned_potentials": {"cell_angstrom": [10.5, 10.5, 30.0], "elements": "Si Si Si O O Si O Si O O O O O Si O Si O Si O O O Si O O Si O O O O O Si Si Si O Si Si O Si O O O O Si O Si O O O O O Si Si O O O Si Si O O O Si O O Si O O O O O O O O O O Hf O Hf Hf Hf O O Hf O O O O O O Hf Hf O Hf Hf O O Hf Hf O O Hf Hf Hf O O O Hf O Hf O Hf Hf O O O O O Hf O O Hf O O O O O O O O O O Hf O O O O O Hf O O Hf O O O Hf Dy Ra Ra O O Dy O O Ra Dy Ra O Dy O O O O O", "tags": "011111111000010101011101111100100011001111100111110000000001000010010111211122221121122112212122121221212111221211121122111121211211222121222221111111111111111111", "positions_angstrom": [[6.223, 4.49, 6.857], [5.792, 4.562, 9.796], [8.666, 2.47, 11.127], [2.709, 2.281, 12.352], [8.164, 7.638, 11.906], [1.33, 5.694, 10.86], [0.974, 3.726, 13.851], [9.728, 7.35, 12.317], [0.023, 8.545, 11.578], [4.187, 0.811, 6.206], [7.568, 8.087, 6.308], [6.368, 3.982, 8.385], [7.666, 4.291, 6.109], [5.204, 7.51, 12.784], [9.73, 7.758, 7.789], [4.026, 1.342, 12.288], [4.166, 2.169, 8.401], [8.825, 0.806, 13.66], [9.373, 4.705, 8.044], [9.271, 1.454, 12.249], [3.699, 0.022, 13.335], [2.726, 9.224, 13.08], [4.89, 8.663, 6.662], [1.584, 8.972, 14.138], [7.51, 9.046, 12.346], [4.707, 5.807, 9.432], [6.915, 5.715, 10.318], [7.036, 10.018, 11.166], [3.679, 10.112, 8.5], [10.27, 10.38, 7.517], [7.428, 0.093, 9.673], [9.988, 9.17, 8.531], [6.169, 7.696, 7.117], [6.127, 0.39, 8.682], [5.853, 6.888, 9.901], [2.393, 3.752, 13.047], [9.416, 6.224, 5.76], [9.2, 7.764, 6.255], [9.883, 3.285, 10.433], [2.234, 4.846, 11.848], [2.011, 7.122, 10.607], [9.777, 6.941, 13.873], [1.365, 8.594, 10.649], [8.571, 9.499, 9.208], [10.389, 3.931, 9.056], [5.346, 7.734, 11.188], [7.993, 1.589, 9.957], [7.942, 3.59, 12.007], [1.041, 4.984, 9.47], [8.62, 9.685, 13.363], [9.216, 4.729, 6.413], [3.746, 9.859, 6.88], [6.428, 7.874, 8.741], [5.076, 3.48, 6.252], [2.205, 9.547, 6.34], [0.645, 10.102, 6.184], [0.906, 2.618, 6.514], [0.977, 9.071, 9.151], [0.717, 1.18, 5.712], [5.354, 3.64, 10.999], [3.995, 2.358, 6.78], [5.842, 6.102, 6.819], [2.51, 2.918, 6.388], [4.596, 0.791, 9.163], [4.39, 0.868, 10.774], [0.59, 2.769, 8.134], [10.373, 3.712, 5.838], [2.359, 9.508, 11.516], [10.183, 8.895, 5.489], [6.204, 8.776, 13.334], [5.24, 1.842, 13.215], [3.638, 4.121, 14.001], [9.925, 4.804, 22.689], [8.407, 9.367, 16.646], [8.38, 4.944, 19.232], [3.031, 0.969, 18.696], [1.176, 0.669, 22.982], [6.425, 8.577, 24.079], [2.921, 3.331, 24.081], [6.425, 10.051, 22.69], [8.18, 4.793, 17.346], [9.748, 2.055, 20.365], [6.424, 2.079, 22.496], [1.172, 1.191, 20.629], [6.496, 0.363, 18.735], [4.673, 2.034, 24.454], [1.174, 2.039, 24.454], [4.656, 0.807, 20.912], [6.414, 1.68, 20.324], [9.924, 3.333, 24.082], [2.926, 10.054, 22.696], [10.079, 7.624, 20.364], [6.421, 3.329, 24.081], [5.027, 3.076, 19.765], [1.174, 7.287, 24.455], [9.928, 8.582, 24.083], [4.619, 9.99, 18.005], [2.925, 2.081, 22.496], [7.96, 8.485, 19.88], [4.674, 0.667, 22.981], [4.672, 5.916, 22.975], [8.398, 9.904, 18.523], [6.428, 7.327, 22.492], [4.946, 8.592, 19.799], [8.17, 2.034, 24.453], [1.298, 10.187, 18.831], [2.924, 6.33, 18.788], [3.136, 2.077, 20.332], [8.175, 7.284, 24.448], [1.174, 5.92, 22.979], [6.386, 7.332, 20.414], [1.17, 4.481, 24.508], [7.856, 3.089, 19.915], [2.632, 3.822, 19.509], [4.445, 4.795, 17.089], [4.673, 4.475, 24.502], [1.16, 5.13, 18.885], [1.175, 6.26, 20.792], [9.93, 2.083, 22.498], [2.925, 8.58, 24.081], [2.85, 8.918, 18.463], [6.407, 5.857, 19.026], [1.107, 10.356, 16.87], [5.132, 8.845, 16.487], [8.173, 4.477, 24.504], [8.246, 6.184, 20.904], [9.927, 10.054, 22.695], [8.212, 0.742, 20.878], [10.234, 3.786, 19.512], [6.424, 4.801, 22.689], [3.027, 7.704, 20.263], [10.169, 8.929, 18.773], [4.676, 7.282, 24.448], [2.923, 7.331, 22.494], [9.935, 7.333, 22.495], [9.723, 0.988, 18.669], [8.173, 5.916, 22.977], [1.342, 8.826, 20.56], [2.921, 4.803, 22.693], [8.174, 0.666, 22.982], [4.676, 9.724, 24.506], [8.173, 9.726, 24.507], [1.177, 9.729, 24.511], [4.506, 4.91, 19.0], [5.587, 0.114, 14.836], [2.739, 2.625, 16.203], [7.228, 6.69, 15.968], [10.325, 5.968, 11.588], [5.695, 6.185, 13.483], [9.526, 4.584, 13.341], [7.831, 4.381, 14.559], [10.048, 0.923, 14.688], [8.661, 2.536, 16.48], [5.973, 3.958, 13.107], [2.922, 6.68, 15.977], [9.931, 6.306, 18.846], [10.395, 9.452, 15.452], [4.782, 0.961, 16.564], [3.711, 7.917, 13.259], [7.474, 1.241, 14.416], [1.31, 4.816, 16.99], [4.58, 6.185, 20.849]]}, "structure_after_r2SCAN": {"cell_angstrom": [10.5, 10.5, 30.0], "elements": "Si Si Si O O Si O Si O O O O O Si O Si O Si O O O Si O O Si O O O O O Si Si Si O Si Si O Si O O O O Si O Si O O O O O Si Si O O O Si Si O O O Si O O Si O O O O O O O O O O Hf O Hf Hf Hf O O Hf O O O O O O Hf Hf O Hf Hf O O Hf Hf O O Hf Hf Hf O O O Hf O Hf O Hf Hf O O O O O Hf O O Hf O O O O O O O O O O Hf O O O O O Hf O O Hf O O O Hf Dy Ra Ra O O Dy O O Ra Dy Ra O Dy O O O O O", "tags": "011111111000010101011101111100100011001111100111110000000001000010010111211122221121122112212122121221212111221211121122111121211211222121222221111111111111111111", "positions_angstrom": [[6.223, 4.49, 6.857], [5.735, 4.564, 9.767], [8.711, 2.456, 11.1], [2.753, 2.4, 12.253], [8.181, 7.697, 11.714], [1.368, 5.706, 10.764], [1.05, 3.789, 13.79], [9.688, 7.245, 12.181], [0.078, 8.457, 11.594], [4.187, 0.811, 6.206], [7.568, 8.087, 6.308], [6.368, 3.982, 8.385], [7.666, 4.291, 6.109], [5.266, 7.636, 12.718], [9.73, 7.758, 7.789], [4.059, 1.465, 12.233], [4.166, 2.169, 8.401], [8.972, 0.787, 13.659], [9.373, 4.705, 8.044], [9.378, 1.532, 12.264], [3.678, 0.176, 13.3], [2.739, 9.352, 13.065], [4.89, 8.663, 6.662], [1.646, 9.072, 14.171], [7.633, 9.108, 12.27], [4.686, 5.824, 9.374], [6.838, 5.705, 10.366], [7.062, 10.102, 11.151], [3.679, 10.112, 8.5], [10.27, 10.38, 7.517], [7.446, 0.118, 9.647], [9.988, 9.17, 8.531], [6.169, 7.696, 7.117], [6.127, 0.39, 8.682], [5.822, 6.896, 9.884], [2.444, 3.849, 12.983], [9.416, 6.224, 5.76], [9.2, 7.764, 6.255], [9.935, 3.294, 10.443], [2.303, 4.933, 11.778], [2.058, 7.134, 10.516], [9.588, 6.706, 13.685], [1.387, 8.585, 10.64], [8.571, 9.499, 9.208], [10.389, 3.931, 9.056], [5.311, 7.796, 11.12], [8.084, 1.587, 9.897], [7.914, 3.576, 11.899], [1.094, 4.962, 9.387], [8.785, 9.693, 13.245], [9.216, 4.729, 6.413], [3.746, 9.859, 6.88], [6.428, 7.874, 8.741], [5.076, 3.48, 6.252], [2.205, 9.547, 6.34], [0.645, 10.102, 6.184], [0.906, 2.618, 6.514], [0.977, 9.071, 9.151], [0.717, 1.18, 5.712], [5.264, 3.622, 10.929], [3.995, 2.358, 6.78], [5.842, 6.102, 6.819], [2.51, 2.918, 6.388], [4.596, 0.791, 9.163], [4.405, 0.868, 10.763], [0.59, 2.769, 8.134], [10.373, 3.712, 5.838], [2.341, 9.548, 11.5], [10.183, 8.895, 5.489], [6.33, 8.825, 13.257], [5.28, 1.961, 13.146], [3.711, 4.24, 13.908], [10.647, 5.158, 22.521], [8.838, 9.686, 16.759], [9.135, 5.258, 18.943], [3.721, 1.303, 18.59], [1.898, 1.023, 22.814], [7.147, 8.932, 23.911], [3.643, 3.685, 23.913], [7.147, 10.405, 22.522], [8.922, 4.996, 17.096], [10.444, 2.437, 20.173], [7.146, 2.433, 22.328], [1.877, 1.541, 20.496], [7.127, 0.737, 18.633], [5.395, 2.388, 24.286], [1.896, 2.393, 24.286], [5.362, 1.158, 20.767], [7.11, 2.053, 20.201], [10.646, 3.687, 23.914], [3.648, 10.408, 22.528], [10.762, 7.962, 20.179], [7.143, 3.684, 23.913], [5.745, 3.432, 19.629], [1.897, 7.641, 24.287], [10.65, 8.936, 23.915], [5.241, 10.297, 17.873], [3.647, 2.436, 22.328], [8.736, 8.847, 19.912], [5.396, 1.021, 22.813], [5.394, 6.27, 22.807], [9.039, 10.293, 18.561], [7.15, 7.682, 22.324], [5.701, 8.885, 19.591], [8.892, 2.389, 24.285], [1.964, 10.56, 18.776], [3.68, 6.657, 18.586], [3.856, 2.437, 20.17], [8.897, 7.638, 24.28], [1.896, 6.275, 22.811], [7.125, 7.626, 20.243], [1.892, 4.835, 24.34], [8.562, 3.404, 19.643], [3.369, 4.164, 19.334], [5.368, 5.0, 16.93], [5.395, 4.83, 24.334], [1.9, 5.471, 18.743], [1.934, 6.619, 20.631], [10.652, 2.438, 22.33], [3.647, 8.934, 23.913], [3.506, 9.28, 18.437], [7.156, 6.2, 18.821], [1.865, 10.827, 16.802], [5.518, 9.128, 16.328], [8.895, 4.831, 24.336], [8.963, 6.471, 20.727], [10.649, 10.408, 22.527], [8.913, 1.095, 20.713], [10.974, 4.182, 19.454], [7.146, 5.155, 22.521], [3.716, 8.016, 20.087], [10.862, 9.27, 18.531], [5.398, 7.636, 24.28], [3.645, 7.685, 22.326], [10.657, 7.687, 22.327], [10.442, 1.32, 18.542], [8.895, 6.27, 22.809], [1.983, 9.158, 20.441], [3.643, 5.158, 22.525], [8.896, 1.02, 22.814], [5.399, 10.078, 24.338], [8.895, 10.08, 24.339], [1.899, 10.084, 24.343], [5.234, 5.244, 18.806], [5.665, 0.2, 14.649], [2.939, 2.748, 16.137], [7.562, 6.786, 15.739], [10.337, 5.909, 11.438], [5.663, 6.301, 13.453], [9.528, 4.47, 13.292], [7.733, 4.377, 14.422], [10.122, 1.022, 14.738], [7.803, 2.707, 16.455], [5.985, 4.085, 12.991], [3.589, 6.662, 15.633], [10.668, 6.657, 18.662], [10.862, 9.832, 15.775], [5.354, 1.276, 16.445], [3.801, 8.109, 13.224], [7.548, 1.174, 14.276], [1.988, 5.095, 16.889], [5.32, 6.524, 20.692]]}, "notes_on_the_results": {"known_limit": "Where our DFT code holds a lanthanide's 4f shell in the core, it uses pslibrary's PAW files with an added f projector. That projector was set by agreement with VASP, so a repeat in VASP isn't wholly independent. "}, "run_times": ["melt and quench of 2 cells with the learned potential PET-MAD, 64 runs (162 atoms): 3,016 to 5,166 s each on 4 vCPUs (AMD EPYC, Intel Xeon).", "r²SCAN relaxation in our DFT code, 126 runs (162 atoms): 286 to 3,027 s each on 16 vCPUs (AMD EPYC, Intel Xeon).", "HSE06 single point in our DFT code, 4 runs (162 atoms): 567 to 840 s each on 16 vCPUs (AMD EPYC)."]}